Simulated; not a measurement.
{"formula": "Ca2ZnSi3", "space_group": "Imm2", "property": "relaxed structure and formation energy", "method": {"name": "r²SCAN", "program": "dft", "known_error": "On alloys and other crystals with few anions or none in our tests, it missed measured formation enthalpies by 0.05 eV per atom and volumes by 1.5% on average. Its competing phases and elements may have used any of our builds. Put on one zero, their energies agreed within 0.13 meV per atom in nine of ten, but about one magnetic run in fifty ended in another state."}, "notes": ["A learned potential took the relaxation's first steps, and DFT finished it. No distortion of lower symmetry was looked for, except any that an order of spins or orbitals brings, so the crystal may be unstable against one.", "The hull is built from a list of measured and predicted phases of these elements, in the same method. Most of those were relaxed by a learned potential and then loosely by DFT, which in a few left the potential's cell as it was.", "The states at the Fermi level are averaged over about 0.1 eV.", "A label such as Ca1 counts that element's sites, in the structure's order.", "The formation energy is relative to fcc Ca, hcp Zn and diamond Si."], "structure": {"cell": {"a": 4.118, "b": 4.216, "c": 14.124}, "sites": [["Ca", "2a", 0, 0, 0], ["Ca", "2b", 0, 0.5, 0.2555], ["Zn", "2a", 0, 0, 0.5884], ["Si", "2a", 0, 0, 0.4199], ["Si", "2b", 0, 0.5, 0.6689], ["Si", "2b", 0, 0.5, 0.833]], "relaxed_in": "r²SCAN", "before_relaxation": {"source": "a calculated one from the Alexandria database", "space_group": "Imm2", "cell": {"a": 4.064, "b": 4.265, "c": 14.282}, "sites": [["Ca", "2a", 0, 0, 0], ["Ca", "2b", 0, 0.5, 0.2582], ["Zn", "2a", 0, 0, 0.59], ["Si", "2a", 0, 0, 0.422], ["Si", "2b", 0, 0.5, 0.6698], ["Si", "2b", 0, 0.5, 0.833]]}}, "values": {"formation_energy_eV_per_atom": -0.459, "energy_above_hull_meV_per_atom": 39, "cohesive_energy_eV_per_atom": 3.73, "band_gap_eV": 0.0, "states_at_fermi_level_per_eV_per_atom": 0.34, "unenhanced_sommerfeld_coefficient_mJ_per_K2_per_mol_of_atoms": 0.8, "density_g_per_cm3": 3.11, "volume_Å3_per_atom": 20.43, "magnetic_order": "none", "dimensions_of_bonding": 3, "is_polar": true, "nearest_neighbours_Å": {"Si–Si": 2.32, "Zn–Si": 2.38, "Ca–Zn": 3.13, "Ca–Si": 3.14}, "neighbours": {"Ca1": "8 Si (2 at 3.15 and 6 at 3.16 Å) and 4 Zn at 3.20 Å", "Ca2": "2 Zn at 3.13 Å and 10 Si (6 at 3.14 and 4 at 3.19 Å)", "Zn": "3 Si (1 at 2.38 and 2 at 2.39 Å) and 6 Ca (2 at 3.13 and 4 at 3.20 Å)", "Si1": "1 Zn at 2.38 Å, 2 Si at 2.40 Å and 6 Ca (2 at 3.14 and 4 at 3.16 Å)", "Si2": "1 Si at 2.32 Å, 2 Zn at 2.39 Å and 6 Ca (2 at 3.15 and 4 at 3.19 Å)", "Si3": "3 Si (1 at 2.32 and 2 at 2.40 Å) and 6 Ca (4 at 3.14 and 2 at 3.16 Å)"}, "lowest_mixture_of_other_formulas": [{"formula": "Ca3Zn2Si4", "space_group": "P-62m", "share_of_atoms": 0.75, "formation_energy_eV_per_atom": -0.519, "structure_is_from": "our own calculations"}, {"formula": "CaSi2", "space_group": "R-3m", "share_of_atoms": 0.25, "formation_energy_eV_per_atom": -0.431, "structure_is_from": "the Materials Project"}], "energy_above_that_mixture_meV_per_atom": 38}, "notes_on_the_results": {"notes": ["The crystal lies 39 meV per atom above another structure of this formula, one built by analogy with a form of Ca₂BeSi₃, in space group Fmmm. That structure has a formation energy of −0.498 eV per atom and 20.7 Å³ per atom, and is listed with 12 atoms in its primitive cell. On its own mesh of k-points, that structure's gap is zero in r²SCAN.", "The relaxed crystal is itself among the listed phases, one from Alexandria.", "No lower state came from starting with parallel or opposed spins."]}, "run_times": {"relaxation_and_ground_state": ["The learned potential PET-MAD, first guess at the structure, which DFT may not use (6 atoms): 10 s on 4 vCPUs (AMD EPYC).", "r²SCAN single point, 7 runs: from 7 s (6 atoms, 72 k-points, spin-polarised) to 31 s (12 atoms, 144 k-points, spin-polarised, light settings) on 4 vCPUs (AMD EPYC), summing to 1.8 min.", "r²SCAN single point, 3 runs (12 atoms, 144 k-points, spin-polarised, light settings): 9 to 16 s each on 16 vCPUs, summing to 37 s.", "r²SCAN relaxation (6 atoms, 336 k-points, 5 steps): 12 s on 4 vCPUs (AMD EPYC).", "r²SCAN relaxation (6 atoms, 768 k-points, 5 steps): 11 s on 16 vCPUs (Intel Xeon).", "r²SCAN single point with band energies (6 atoms, 392 k-points, bands at 296 k-points): 13 s on 16 vCPUs (AMD EPYC).", "Together these used 25 vCPU-minutes."]}}